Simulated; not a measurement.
{"formula": "IrSF", "space_group": "P3m1", "property": "Seebeck coefficient against doping and temperature", "of": {"carriers": "holes"}, "method": {"name": "Boltzmann equation at a constant relaxation time, on r²SCAN's bands with spin–orbit coupling and without rVV10", "program": "The DFT code and BoltzTraP2 26.3.1", "known_error": "In our only tests with gaps over 1 eV in r²SCAN, on three oxides and TiCoSb, whose gaps reach 2.2 eV, it fell short of all 14 measured coefficients, typically by a third."}, "notes": ["BoltzTraP2 interpolated the bands from 386 k-points that symmetry leaves distinct, and misses further points near the edges by about 2 meV.", "Each mass is that of one parabolic band with as many holes and the same conductivity or Seebeck coefficient. Those are of the holes alone, and count the undoped crystal's own among them.", "The values without an axis are for grains of all orientations side by side.", "While one sign of carrier conducts, the coefficient depends on how the relaxation time changes with energy, and not on its length. The second set of values has scattering in proportion to the density of states, which in doped crystals missed measurements by more, nearly always falling short, and sometimes had the wrong sign.", "The highest power factor is sought among the dopings of 10¹⁷ to 10²¹ per cm³ that give the coefficient the carriers' own sign, and leave the Fermi level within 0.5 eV of the gap.", "Doping only moves the Fermi level in the static crystal's bands, which is crude at 10²¹ per cm³. Phonon drag and polarons are left out, and whether the crystal can be so doped or so heated isn't calculated.", "The remaining notes are on the crystal's structure and ground state.", "In our tests on compounds of Rh, Ir, Pd, Pt or Au with oxygen or a halogen, the gap in r²SCAN+rVV10 was typically 30 to 50% narrower than HSE06's, which may itself be too wide.", "With spin–orbit coupling a gap in r²SCAN+rVV10 is usually too narrow, so it needn't be nearer the real one than the gap without."], "caution": "Some of these results are doubtful; see the notes after them.", "values": {"net_doping_per_cm3": [1e+18, 1e+19, 1e+20, 1e+21], "seebeck_coefficient_microvolt_per_K": {"300 K": [540, 343, 154, 49], "600 K": [629, 431, 239, 95], "900 K": [561, 492, 299, 134]}, "seebeck_coefficient_with_scattering_by_density_of_states_microvolt_per_K": {"300 K": [514, 316, 122, 8], "600 K": [578, 380, 184, 28], "900 K": [592, 425, 229, 57]}, "seebeck_coefficient_by_axis_microvolt_per_K": {"a": {"300 K": [563, 365, 177, 63], "600 K": [662, 464, 272, 119], "900 K": [552, 528, 335, 163]}, "c": {"300 K": [530, 332, 141, 33], "600 K": [606, 409, 215, 64], "900 K": [571, 458, 264, 93]}}, "conductivity_over_relaxation_time_1e18_per_ohm_m_s": {"300 K": [0.022, 0.22, 2.1, 17], "600 K": [0.02, 0.2, 1.9, 16], "900 K": [0.021, 0.17, 1.7, 14]}, "conductivity_over_relaxation_time_by_axis_1e18_per_ohm_m_s": {"a": {"300 K": [0.011, 0.11, 1.1, 14], "600 K": [0.012, 0.12, 1.2, 13], "900 K": [0.015, 0.13, 1.3, 13]}, "c": {"300 K": [0.045, 0.44, 4.1, 23], "600 K": [0.035, 0.35, 3.3, 20], "900 K": [0.031, 0.27, 2.6, 17]}}, "undoped_seebeck_coefficient_microvolt_per_K": {"600 K": 86, "900 K": 22}, "undoped_seebeck_coefficient_with_scattering_by_density_of_states_microvolt_per_K": {"600 K": 807, "900 K": 503}, "undoped_seebeck_coefficient_by_axis_microvolt_per_K": {"a": {"600 K": -172, "900 K": -102}, "c": {"600 K": 351, "900 K": 181}}, "undoped_conductivity_over_relaxation_time_1e18_per_ohm_m_s": {"600 K": 0.00014, "900 K": 0.011}, "undoped_conductivity_over_relaxation_time_by_axis_1e18_per_ohm_m_s": {"a": {"600 K": 0.00011, "900 K": 0.009}, "c": {"600 K": 0.00021, "900 K": 0.014}}, "undoped_carriers_of_each_sign_per_cm3": {"600 K": 4100000000000000.0, "900 K": 3.4e+17}, "fermi_level_below_the_valence_band_top_eV": {"300 K": [-0.11, -0.05, 0.03, 0.21], "600 K": [-0.26, -0.14, -0.01, 0.19], "900 K": [-0.44, -0.27, -0.08, 0.16]}, "conductivity_mass_in_electron_masses": {"300 K": [1.3, 1.3, 1.3, 1.7], "600 K": [1.4, 1.4, 1.5, 1.8], "900 K": [1.6, 1.6, 1.7, 2.0]}, "seebeck_mass_in_electron_masses": {"300 K": [1.4, 1.4, 1.4, 1.6], "600 K": [1.4, 1.4, 1.4, 1.7], "900 K": [1.5, 1.5, 1.6, 1.7]}, "highest_power_factor_over_relaxation_time_1e10_W_per_m_K2_s": {"300 K": 5.0, "600 K": 14, "900 K": 26}, "doping_at_that_power_factor_per_cm3": {"300 K": 1e+20, "600 K": 7e+20, "900 K": 9e+20}, "seebeck_coefficient_at_that_power_factor_microvolt_per_K": {"300 K": 148, "600 K": 114, "900 K": 139}, "gap_of_these_bands_eV": 1.19}, "structure": {"cell": {"a": 3.35, "c": 4.697}, "sites": [["Ir", "1a", 0, 0, 0], ["S", "1b", "1/3", "2/3", 0.241], ["F", "1c", "2/3", "1/3", 0.7481]], "relaxed_in": "r²SCAN+rVV10", "starting_structure": "a calculated one from the Alexandria database"}, "ground_state": {"method": "r²SCAN+rVV10", "program": "dft", "energy_above_hull_meV_per_atom": 23, "magnetic_order": "none"}, "notes_on_the_results": {"notes": ["The undoped crystal's own electrons and holes change the coefficient by 10 μV/K or more up to 10¹⁸ per cm³ at 900 K, and the second set's often at heavier doping and lower temperature too. Those values hang on the gap, and on giving electrons and holes the same relaxation time. r²SCAN usually makes a gap too narrow. HSE06 gives these bands a gap of 1.90 eV.", "The bands have a gap of 1.19 eV, against a gap of 1.45 eV without spin–orbit coupling.", "Within 0.3 eV of their top, the valence bands have maxima at a point near k = (0.06, 0, 0) (one valley, in one spin–orbit branch). Here k is in the reciprocal axes of the conventional cell. Valleys with a barrier of under 15 meV between them count as one. Where the coupling parts the spins, a valley that is named for a point may lie beside it.", "The undoped values hang on the gap, and the coefficient above all on the assumption that electrons and holes have the same relaxation time. At 600 K they hold only for a perfect crystal, since a real one's defects can outnumber so few carriers. At 600 K the coefficient can be tens of μV/K off, since the sums count no state over 18 kT from the Fermi level. At 300 K the gap is too wide for the sums to give them."]}, "run_times": {"this_property": ["r²SCAN single point, 2 runs (3 atoms): 5 s (240 k-points) and 7 s (972 k-points) on 4 vCPUs (AMD EPYC).", "r²SCAN single point with band energies, 2 runs (3 atoms, 240 k-points): 4 s (bands at 17 k-points) and 5 s (bands at 132 k-points) on 4 vCPUs (AMD EPYC).", "r²SCAN+SOC single point with band energies, 2 runs (3 atoms, 240 k-points): 8 s (bands at 29 k-points) and 13 s (bands at 101 k-points) on 4 vCPUs (Intel Xeon).", "r²SCAN+SOC single point with band energies (3 atoms, 240 k-points, bands at 296 k-points): 9 s on 16 vCPUs (Intel Xeon).", "BoltzTraP2, band interpolation and Boltzmann transport (3 atoms, 6 bands, 386 irreducible k-points): 11 s on 4 vCPUs (Intel Xeon).", "BoltzTraP2, band interpolation and search for valleys (3 atoms, 6 bands, 386 irreducible k-points): 9 s on 4 vCPUs (Intel Xeon).", "Together these used 6.5 vCPU-minutes."]}}